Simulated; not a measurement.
{"series": "One H atom in each repeat of the asymmetric 70° boundary (10 -6 -4 1)/(8 -6 -2 -9) of Ru (hcp)", "what_changes": "its site, of which the three lowest are chosen and the rest sampled", "about": "These values are gathered from the members' own records, and the series may have further members that aren't given here. A pair of members is compared in the methods that have both. The methods disagree on it if two put it in opposite orders, each by more than any stated margin, and it's otherwise too close to tell if one is within that margin. Signs are counted likewise. A percentage is null where the mean size is within the margin. Agreement between methods doesn't show that they're right.", "quantities": [{"quantity": "the added specific resistance at 300 K, in fΩ m²", "methods_and_checks": ["Plane-wave DFT, of one flat boundary in a small repeat, which r²SCAN relaxed from learned potentials' proposals. Clean, it has about 0.76 fΩ m² in r²SCAN. A resistance is from the Landauer transmission, and leaves out the perfect crystals' ballistic one. We found no usable measurement of what a known amount of an impurity adds to a boundary's resistance. On elemental metals' clean boundaries this method missed its lab check, as in earlier studies, since real polycrystals resisted up to several times as much. These energies haven't been compared with measurements."], "members": [{"member": "number 1 of a learned potential's 112 sites", "r²SCAN": 0.009, "PBEsol": 0.008, "LAK": 0.011}, {"member": "number 2 of a learned potential's 112 sites", "r²SCAN": -0.001, "PBEsol": -0.003, "LAK": 0.0}, {"member": "number 3 of a learned potential's 112 sites", "r²SCAN": -0.011, "PBEsol": -0.012, "LAK": -0.01}, {"member": "number 14 of a learned potential's 112 sites", "r²SCAN": 0.01, "PBEsol": 0.009, "LAK": 0.011}, {"member": "number 36 of a learned potential's 112 sites", "r²SCAN": 0.006, "PBEsol": 0.005, "LAK": 0.006}, {"member": "number 58 of a learned potential's 112 sites", "note": "The guest moved by 1.4 Å from the potential's site, and may now be at another of this series.", "r²SCAN": 0.008, "PBEsol": 0.008, "LAK": 0.008}, {"member": "number 80 of a learned potential's 112 sites", "r²SCAN": 0.091, "PBEsol": 0.089, "LAK": 0.095}, {"member": "number 102 of a learned potential's 112 sites", "r²SCAN": 0.059, "PBEsol": 0.058, "LAK": 0.061}], "agreement": {"margin": 0.01, "all methods": {"on_each_member's_sign": {"agree": 2, "disagree": 0, "too_close_to_tell": 6}, "on_each_pair's_order": {"agree": 18, "disagree": 0, "too_close_to_tell": 10}}, "PBEsol against r²SCAN": {"on_each_member's_sign": {"agree": 3, "disagree": 0, "too_close_to_tell": 5}, "on_each_pair's_order": {"agree": 18, "disagree": 0, "too_close_to_tell": 10}, "mean_difference": -0.00112, "mean_absolute_difference_as_percent_of_the_mean_size": 4.6, "mean_absolute_difference_in_changes_between_members_as_percent_of_their_mean_size": 1.9}, "LAK against r²SCAN": {"on_each_member's_sign": {"agree": 2, "disagree": 0, "too_close_to_tell": 6}, "on_each_pair's_order": {"agree": 18, "disagree": 0, "too_close_to_tell": 10}, "mean_difference": 0.00138, "mean_absolute_difference_as_percent_of_the_mean_size": 5.6, "mean_absolute_difference_in_changes_between_members_as_percent_of_their_mean_size": 4.0}}}, {"quantity": "the segregation energy from the bulk, in eV for each guest, which favours the boundary if negative", "methods_and_checks": ["Plane-wave DFT, of one flat boundary in a small repeat, which r²SCAN relaxed from learned potentials' proposals. Clean, it has about 0.76 fΩ m² in r²SCAN. A resistance is from the Landauer transmission, and leaves out the perfect crystals' ballistic one. We found no usable measurement of what a known amount of an impurity adds to a boundary's resistance. On elemental metals' clean boundaries this method missed its lab check, as in earlier studies, since real polycrystals resisted up to several times as much. These energies haven't been compared with measurements."], "members": [{"member": "number 1 of a learned potential's 112 sites", "r²SCAN": -0.42, "PBEsol": -0.4, "RPBE": -0.36}, {"member": "number 2 of a learned potential's 112 sites", "r²SCAN": -0.32, "PBEsol": -0.35, "RPBE": -0.3}, {"member": "number 3 of a learned potential's 112 sites", "r²SCAN": -0.36, "PBEsol": -0.36, "RPBE": -0.33}, {"member": "number 14 of a learned potential's 112 sites", "r²SCAN": -0.27, "PBEsol": -0.27, "RPBE": -0.25}, {"member": "number 36 of a learned potential's 112 sites", "r²SCAN": -0.01, "PBEsol": -0.01, "RPBE": -0.01}, {"member": "number 58 of a learned potential's 112 sites", "note": "The guest moved by 1.4 Å from the potential's site, and may now be at another of this series.", "r²SCAN": -0.24, "PBEsol": -0.26, "RPBE": -0.23}, {"member": "number 80 of a learned potential's 112 sites", "r²SCAN": 0.32, "PBEsol": 0.41, "RPBE": 0.32}, {"member": "number 102 of a learned potential's 112 sites", "r²SCAN": 0.39, "PBEsol": 0.49, "RPBE": 0.38}], "agreement": {"margin": 0.1, "all methods": {"on_each_member's_sign": {"agree": 7, "disagree": 0, "too_close_to_tell": 1}, "on_each_pair's_order": {"agree": 19, "disagree": 0, "too_close_to_tell": 9}}, "PBEsol against r²SCAN": {"on_each_member's_sign": {"agree": 7, "disagree": 0, "too_close_to_tell": 1}, "on_each_pair's_order": {"agree": 19, "disagree": 0, "too_close_to_tell": 9}, "mean_difference": 0.02, "mean_absolute_difference_as_percent_of_the_mean_size": 11.2, "mean_absolute_difference_in_changes_between_members_as_percent_of_their_mean_size": 15.2}, "RPBE against r²SCAN": {"on_each_member's_sign": {"agree": 7, "disagree": 0, "too_close_to_tell": 1}, "on_each_pair's_order": {"agree": 19, "disagree": 0, "too_close_to_tell": 9}, "mean_difference": 0.0162, "mean_absolute_difference_as_percent_of_the_mean_size": 6.4, "mean_absolute_difference_in_changes_between_members_as_percent_of_their_mean_size": 7.1}}}]}